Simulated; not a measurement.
{"formula": "BaFe12O19", "space_group": "P6_3/mmc", "property": "a calculation that gave no result", "of": "relaxed structure and ground state", "method": {"name": "rev-vdW-DF2", "program": "VASP 6.6.1", "in_general": "The crystal is relaxed with density functional theory in VASP, a plane-wave PAW code, using rev-vdW-DF2, a nonlocal van der Waals functional, with spin. DFT starts from a learned potential's guess (PET-MAD or PET-OMat) where that lies near the starting structure, and from the starting structure too where the guess goes far. A few collinear magnetic orders are tried wherever a moment survives, and the relaxation keeps the starting symmetry unless such an order lowers it. All this is at 0 K, for perfectly ordered crystals, without zero-point energy, spin–orbit coupling or a Hubbard U. VASP gives the energies, forces and stresses, and our own optimiser moves the atoms and the cell, with the stress corrected for the finite cutoff."}, "notes": ["Its times may leave out other runs that it had begun."], "structure": {"relaxed_in": null, "starting_structure": "a measured one from the Crystallography Open Database", "before_relaxation": {"space_group": "P6_3/mmc", "cell": {"a": 5.865, "c": 23.099}, "sites": [["Ba", "2c", "1/3", "2/3", 0.25], ["Fe", "2a", 0, 0, 0], ["Fe", "2b", 0, 0, 0.25], ["Fe", "4f", "1/3", "2/3", 0.528], ["Fe", "4f", "1/3", "2/3", 0.6897], ["Fe", "12k", 0.1666, 0.3332, 0.1083], ["O", "4e", 0, 0, 0.1519], ["O", "4f", "1/3", "2/3", 0.0555], ["O", "6h", 0.812, 0.624, 0.25], ["O", "12k", 0.159, 0.318, 0.5523], ["O", "12k", 0.5, 0, 0.1493]]}}, "notes_on_the_results": {"notes": ["It was stopped before it finished."]}, "run_times": {"this_calculation": ["The learned potential PET-OMat, first guess at the structure, which DFT may not use (64 atoms): 13 s on 4 vCPUs (Intel Xeon).", "VASP, rev-vdW-DF2 single point (64 atoms, 9 k-points, spin-polarised, light settings): 64 min on 32 vCPUs (AMD EPYC).", "The learned potential PET-OMat, finite-difference Hessian to precondition DFT's relaxation (64 atoms): 15 s on 4 vCPUs (AMD EPYC).", "VASP, rev-vdW-DF2 relaxation, unfinished (64 atoms, 50 k-points, spin-polarised): 5.0 h on 32 vCPUs (AMD EPYC).", "Together these used 194 vCPU-hours."]}}